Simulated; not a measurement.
{"formula": "Co(H2PO4)2·2H2O", "space_group": "P2_1/c", "property": "phonon spectrum", "method": {"name": "harmonic phonons by finite displacements in r²SCAN+U+rVV10", "program": "The DFT code for the forces and phonopy 4.13 for the interpolation, with our own scripts for the force constants and sums", "known_error": "In our tests of r²SCAN on magnetic insulators, mostly with a U, the highest optical frequency at Γ, without any longitudinal shift, was typically 1% from the measured one and at worst 35% (17 crystals), and the entropy, which lacks the spins' part, up to 22% too low (4)."}, "notes": ["The force constants are from frozen waves at 8 distinct wavevectors, on a superlattice that is at least 10 Å across.", "The LO–TO splitting is from Born charges and ε∞ found by perturbation theory with PBEsol+U, on the crystal as relaxed in PBEsol+U, with a U of 3.32 eV on Co, so the longitudinal modes and the highest frequency are less sure than the rest.", "The optical frequencies at Γ are without the shift of the longitudinal modes.", "The sums over the modes are given whether or not the crystal survives to each temperature, and leave out anharmonicity, thermal expansion and the spins' part.", "An instability between the calculated wavevectors could be missed, as could a weak one to a uniform strain.", "The Debye temperature is that of a Debye spectrum with the same mean frequency, and can lie far from the usual one, which rests on the sound waves.", "The dispersion's lines are in the reciprocal axes of the conventional cell, and run from Γ up to the wave that doubles the primitive cell. A point with * is interpolated, which is least sure for the lowest branches, and can make a real mode imaginary. At ζ = 0 the longitudinal modes have their shift for that direction. Only the lowest and the highest modes are listed, and … stands for the rest.", "Wavevectors q are in the reciprocal axes of the conventional cell.", "The remaining notes are on the crystal's structure and ground state.", "In our tests on oxides, the gap in r²SCAN with a U missed measured ones by 0.5 eV on average, and was about as often too wide as too narrow.", "r²SCAN+U+rVV10 can choose the wrong magnetic order, or give one to a crystal that really has none."], "caution": "Some of these results are doubtful; see the notes after them.", "structure": {"cell": {"a": 5.24, "b": 9.897, "c": 8.603, "beta": 124.45}, "sites": [["Co", "2a", 0, 0, 0], ["H", "4e", 0.1268, 0.2224, 0.5105], ["H", "4e", 0.4548, 0.6106, 0.0984], ["H", "4e", 0.4062, 0.5775, 0.3368], ["H", "4e", 0.4155, 0.0461, 0.7295], ["P", "4e", 0.0907, 0.7152, 0.8375], ["O", "4e", 0.0264, 0.1689, 0.8597], ["O", "4e", 0.1323, 0.6329, 0.3655], ["O", "4e", 0.1458, 0.1669, 0.616], ["O", "4e", 0.4049, 0.6406, 0.9735], ["O", "4e", 0.4709, 0.0379, 0.2075]], "relaxed_in": "r²SCAN+U+rVV10 (U = 2.3 eV on Co)", "starting_structure": "a measured one from the Crystallography Open Database"}, "values": {"has_imaginary_modes": false, "highest_frequency_cm-1": 3408, "optical_frequencies_at_gamma_cm-1": [73, 84, 85, 87, 88, 97, 98, 102, 109, 110, 134, 136, 148, 148, 159, 162, 166, 172, 191, 196, 204, 209, 211, 241, 247, 252, 253, 258, 264, 270, 287, 301, 305, 307, 322, 334, 356, 369, 373, 375, 376, 408, 411, 412, 414, 438, 462, 490, 494, 500, 501, 506, 518, 519, 521, 554, 556, 574, 575, 611, 623, 630, 632, 714, 722, 732, 745, 888, 889, 889, 890, 905, 920, 933, 933, 941, 956, 958, 960, 969, 976, 977, 978, 987, 991, 996, 999, 1033, 1049, 1063, 1098, 1100, 1106, 1124, 1125, 1205, 1206, 1208, 1211, 1240, 1244, 1295, 1338, 1671, 1675, 1677, 1678, 2734, 2736, 2800, 2818, 3045, 3048, 3069, 3089, 3170, 3178, 3183, 3222, 3349, 3353, 3367, 3371], "highest_longitudinal_frequency_at_gamma_cm-1": 3408, "frequencies_at_zone_boundary_cm-1": {"q = (0, 1/2, 0)": [49, 49, 58, 58, 82, 82, 90, 90, 97, 97, 108, 108, 110, 110, 132, 132, 151, 151, 167, 167, 176, 176, 203, 203, 227, 227, 244, 244, 251, 251, 275, 275, 278, 278, 293, 293, 314, 314, 352, 352, 369, 369, 395, 395, 395, 395, 411, 411, 453, 453, 492, 492, 500, 500, 518, 518, 523, 523, 556, 556, 576, 576, 620, 620, 628, 628, 719, 719, 742, 742, 888, 888, 894, 894, 917, 917, 932, 932, 950, 950, 961, 961, 968, 968, 980, 980, 992, 992, 996, 996, 1041, 1041, 1093, 1093, 1116, 1116, 1124, 1124, 1206, 1206, 1208, 1208, 1242, 1242, 1333, 1333, 1673, 1673, 1680, 1680, 2734, 2734, 2826, 2826, 3046, 3046, 3079, 3079, 3175, 3175, 3222, 3222, 3360, 3360, 3369, 3369], "q = (0, 0, 1/2)": [57, 57, 69, 69, 84, 84, 94, 94, 108, 108, 123, 123, 123, 123, 126, 126, 142, 142, 162, 162, 169, 169, 209, 209, 220, 220, 239, 239, 249, 249, 279, 279, 290, 290, 294, 294, 309, 309, 349, 349, 368, 368, 375, 375, 393, 393, 429, 429, 437, 437, 494, 494, 502, 502, 526, 526, 540, 540, 554, 554, 558, 558, 619, 619, 633, 633, 722, 722, 733, 733, 886, 886, 895, 895, 911, 911, 929, 929, 960, 960, 963, 963, 969, 969, 977, 977, 985, 985, 996, 996, 1066, 1066, 1086, 1086, 1104, 1104, 1149, 1149, 1209, 1209, 1211, 1211, 1268, 1268, 1295, 1295, 1672, 1672, 1679, 1679, 2775, 2775, 2796, 2796, 3057, 3057, 3103, 3103, 3177, 3177, 3210, 3210, 3352, 3352, 3378, 3378], "q = (0, 1/2, 1/2)": [61, 61, 68, 68, 79, 79, 95, 95, 99, 99, 119, 119, 121, 121, 132, 132, 149, 149, 167, 167, 184, 184, 197, 197, 217, 217, 232, 232, 254, 254, 280, 280, 290, 290, 291, 291, 311, 311, 352, 352, 369, 369, 372, 372, 394, 394, 432, 432, 434, 434, 493, 493, 503, 503, 524, 524, 542, 542, 553, 553, 561, 561, 620, 620, 632, 632, 723, 723, 732, 732, 889, 889, 891, 891, 913, 913, 929, 929, 958, 958, 966, 966, 970, 970, 972, 972, 984, 984, 998, 998, 1059, 1059, 1087, 1087, 1116, 1116, 1140, 1140, 1210, 1210, 1210, 1210, 1278, 1278, 1288, 1288, 1672, 1672, 1678, 1678, 2779, 2779, 2789, 2789, 3060, 3060, 3088, 3088, 3189, 3189, 3206, 3206, 3361, 3361, 3369, 3369], "q = (1/2, 0, 0)": [64, 72, 77, 80, 90, 100, 107, 110, 112, 112, 119, 122, 122, 130, 134, 147, 152, 159, 160, 166, 174, 175, 183, 201, 206, 218, 233, 243, 262, 267, 268, 276, 276, 287, 293, 303, 334, 337, 344, 346, 361, 366, 372, 387, 400, 402, 411, 424, 425, 457, 476, 483, 506, 507, 518, 518, 521, 531, 549, 561, 565, 565, 605, 616, 631, 643, 727, 727, 734, 744, 884, 885, 891, 893, 904, 905, 933, 933, 938, 941, 950, 968, 970, 976, 978, 988, 992, 1002, 1007, 1016, 1056, 1064, 1068, 1069, 1102, 1111, 1124, 1135, 1202, 1210, 1210, 1218, 1251, 1254, 1293, 1308, 1675, 1679, 1680, 1687, 2735, 2742, 2806, 2807, 3043, 3048, 3070, 3109, 3171, 3199, 3210, 3212, 3351, 3355, 3359, 3382], "q = (1/2, 1/2, 0)": [70, 70, 81, 81, 87, 87, 104, 104, 119, 119, 126, 126, 128, 128, 140, 140, 152, 152, 164, 164, 169, 169, 191, 191, 230, 230, 231, 231, 257, 257, 262, 262, 288, 288, 303, 303, 335, 335, 344, 344, 362, 362, 386, 386, 395, 395, 412, 412, 446, 446, 479, 479, 507, 507, 515, 515, 528, 528, 552, 552, 568, 568, 611, 611, 637, 637, 729, 729, 736, 736, 886, 886, 891, 891, 905, 905, 930, 930, 943, 943, 957, 957, 972, 972, 982, 982, 1004, 1004, 1009, 1009, 1052, 1052, 1071, 1071, 1117, 1117, 1123, 1123, 1205, 1205, 1215, 1215, 1253, 1253, 1301, 1301, 1677, 1677, 1683, 1683, 2738, 2738, 2808, 2808, 3044, 3044, 3088, 3088, 3182, 3182, 3214, 3214, 3355, 3355, 3369, 3369], "q = (1/2, 0, 1/2)": [72, 72, 88, 88, 90, 90, 106, 106, 111, 111, 124, 124, 128, 128, 136, 136, 157, 157, 162, 162, 170, 170, 209, 209, 226, 226, 235, 235, 246, 246, 277, 277, 288, 288, 292, 292, 308, 308, 346, 346, 364, 364, 384, 384, 395, 395, 421, 421, 434, 434, 498, 498, 510, 510, 523, 523, 532, 532, 550, 550, 559, 559, 620, 620, 630, 630, 728, 728, 739, 739, 885, 885, 895, 895, 903, 903, 939, 939, 942, 942, 962, 962, 966, 966, 985, 985, 1001, 1001, 1016, 1016, 1050, 1050, 1063, 1063, 1109, 1109, 1120, 1120, 1203, 1203, 1217, 1217, 1274, 1274, 1286, 1286, 1675, 1675, 1688, 1688, 2772, 2772, 2782, 2782, 3056, 3056, 3072, 3072, 3184, 3184, 3210, 3210, 3352, 3352, 3370, 3370], "q = (1/2, 1/2, 1/2)": [76, 76, 83, 83, 88, 88, 109, 109, 110, 110, 118, 118, 128, 128, 144, 144, 148, 148, 172, 172, 189, 189, 192, 192, 214, 214, 238, 238, 266, 266, 268, 268, 282, 282, 296, 296, 305, 305, 348, 348, 366, 366, 379, 379, 395, 395, 423, 423, 434, 434, 499, 499, 507, 507, 521, 521, 533, 533, 549, 549, 562, 562, 621, 621, 629, 629, 728, 728, 740, 740, 888, 888, 890, 890, 904, 904, 937, 937, 950, 950, 954, 954, 970, 970, 979, 979, 1007, 1007, 1013, 1013, 1053, 1053, 1059, 1059, 1112, 1112, 1118, 1118, 1203, 1203, 1217, 1217, 1277, 1277, 1283, 1283, 1674, 1674, 1688, 1688, 2772, 2772, 2782, 2782, 3061, 3061, 3066, 3066, 3185, 3185, 3209, 3209, 3355, 3355, 3367, 3367]}, "dispersion_cm-1": {"(ζ, 0, 0)": {"ζ = 0": [0, 0, 0, 73, 84, 85, 87, 90, 98, 98, 101, 109, 110, 133, 136, 149, 152, "…", 3252, 3349, 3353, 3371, 3405], "ζ = 1/4*": [44, 58, 71, 82, 83, 89, 89, 95, 103, 107, 111, 111, 121, 123, 136, "…", 3234, 3353, 3354, 3366, 3393], "ζ = 1/2": [64, 73, 77, 80, 90, 100, 107, 110, 112, 112, 119, 122, 122, 130, 134, "…", 3212, 3351, 3355, 3359, 3382]}, "(0, ζ, 0)": {"ζ = 0": [0, 0, 0, 73, 84, 85, 87, 88, 97, 98, 102, 109, 110, 133, 136, 148, 151, "…", 3231, 3353, 3367, 3371, 3375], "ζ = 1/4*": [27, 30, 52, 66, 78, 80, 87, 94, 97, 98, 101, 104, 113, 129, 132, "…", 3228, 3355, 3366, 3369, 3373], "ζ = 1/2": [49, 49, 58, 58, 82, 82, 90, 90, 97, 97, 107, 107, 110, 110, 132, 132, 151, 151, 167, 167, 176, 176, 203, 203, 227, 227, 244, 244, 251, 251, "…", 3079, 3079, 3175, 3175, 3222, 3222, 3360, 3360, 3369, 3369]}, "(0, 0, ζ)": {"ζ = 0": [0, 0, 0, 73, 84, 85, 87, 89, 98, 98, 101, 109, 110, 133, 136, 149, 149, "…", 3243, 3349, 3353, 3371, 3394], "ζ = 1/4*": [33, 39, 66, 74, 76, 83, 87, 97, 97, 105, 110, 111, 112, 128, 132, "…", 3232, 3350, 3353, 3372, 3388], "ζ = 1/2": [57, 57, 69, 69, 84, 84, 94, 94, 108, 108, 123, 123, 123, 123, 126, 126, 142, 142, 162, 162, 169, 169, 209, 209, 220, 220, 239, 239, 249, 249, "…", 3103, 3103, 3177, 3177, 3210, 3210, 3352, 3352, 3378, 3378]}}, "density_of_states": {"bin_width_cm-1": 200, "percent_of_modes": [18, 18, 13, 6, 14, 8, 6, 0, 3, 0, 0, 0, 0, 2, 1, 5, 5, 0]}, "mean_frequency_cm-1": 930, "mean_frequency_by_element_cm-1": {"Co": 197, "H": 1642, "P": 634, "O": 494}, "debye_temperature_of_the_mean_frequency_K": 1785, "widest_gap_cm-1": 1043, "branch_groups": [{"branches": 50, "range_cm-1": [0, 462], "kinetic_energy_percent": {"O": 75, "Co": 12}}, {"branches": 12, "range_cm-1": [476, 581], "kinetic_energy_percent": {"O": 72, "P": 19}}, {"branches": 4, "range_cm-1": [604, 643], "kinetic_energy_percent": {"H": 83, "O": 14}}, {"branches": 4, "range_cm-1": [714, 745], "kinetic_energy_percent": {"H": 92}}, {"branches": 4, "range_cm-1": [884, 896], "kinetic_energy_percent": {"O": 71, "H": 21}}, {"branches": 16, "range_cm-1": [902, 1019], "kinetic_energy_percent": {"H": 66, "O": 23, "P": 11}}, {"branches": 8, "range_cm-1": [1033, 1187], "kinetic_energy_percent": {"O": 55, "P": 32, "H": 13}}, {"branches": 4, "range_cm-1": [1201, 1220], "kinetic_energy_percent": {"H": 86}}, {"branches": 4, "range_cm-1": [1240, 1338], "kinetic_energy_percent": {"H": 77, "O": 14}}, {"branches": 4, "range_cm-1": [1671, 1691], "kinetic_energy_percent": {"H": 93}}, {"branches": 4, "range_cm-1": [2734, 2840], "kinetic_energy_percent": {"H": 93}}, {"branches": 8, "range_cm-1": [3043, 3252], "kinetic_energy_percent": {"H": 93}}, {"branches": 4, "range_cm-1": [3349, 3408], "kinetic_energy_percent": {"H": 95}}], "zero_point_energy_meV_per_atom": 173.0, "vibrational_free_energy_meV_per_atom": {"50 K": 173, "100 K": 172, "200 K": 166, "298 K": 155, "600 K": 100, "1000 K": -16}, "vibrational_entropy_J_per_K_mol_atoms": {"50 K": 1.0, "100 K": 3.3, "200 K": 8.1, "298 K": 12.3, "600 K": 22.8, "1000 K": 32.6}, "isochoric_heat_capacity_J_per_K_mol_atoms": {"50 K": 2.1, "100 K": 4.9, "200 K": 9.1, "298 K": 12.2, "600 K": 17.6, "1000 K": 20.7}, "isochoric_specific_heat_at_298_K_J_per_g_K": 0.884, "mean_on_site_force_constant_N_per_m": {"Co": 176, "H": 224, "P": 1051, "O": 442}, "rms_displacement_along_one_axis_at_298_K_Å": {"Co": 0.091, "H": 0.162, "P": 0.095, "O": 0.124}, "rms_displacement_along_one_axis_at_0_K_Å": {"Co": 0.044, "H": 0.13, "P": 0.045, "O": 0.066}, "rms_displacement_by_axis_at_298_K_Å": {"Co": {"a": 0.093, "b": 0.085, "c": 0.089}, "H": {"a": 0.162, "b": 0.162, "c": 0.154}, "P": {"a": 0.095, "b": 0.089, "c": 0.082}, "O": {"a": 0.121, "b": 0.121, "c": 0.112}}}, "ground_state": {"method": "r²SCAN+U+rVV10", "program": "dft", "energy_above_hull_meV_per_atom": 0, "magnetic_order": "antiferromagnetic"}, "notes_on_the_results": {"notes": ["The zone's boundary is listed only where a wave doubles the cell. The softest mode there has 61% of its kinetic energy on O, 21% on P and 15% on Co, and moves the atoms mostly along a. O moves furthest.", "The displacements are rough, since they rest on long waves that slide layers, chains or molecules past one another.", "The forces are those of its calculated antiferromagnetic order at 0 K."]}, "run_times": {"this_property": ["r²SCAN+U+rVV10 single point, 296 runs (spin-polarised): from 25 s (42 atoms, 32 k-points) to 7.0 min (84 atoms, 16 k-points) on 16 vCPUs, summing to 9.8 h.", "PBEsol+U single point, 2 runs (42 atoms, 36 k-points, spin-polarised): 11 to 12 s each on 16 vCPUs (AMD EPYC).", "PBEsol+U search for the lowest filling of the orbitals (42 atoms, 8 k-points, spin-polarised, light settings): 2.2 min on 4 vCPUs (Intel Xeon).", "PBEsol+U relaxation, 2 runs (42 atoms, spin-polarised): 31 s (108 k-points, 2 steps) and 44 s (36 k-points, 12 steps) on 16 vCPUs (AMD EPYC).", "PBEsol+U single point with band energies, 2 runs (42 atoms, 108 k-points, spin-polarised): 25 s (bands at 37 k-points) and 46 s (bands at 109 k-points) on 16 vCPUs (AMD EPYC).", "PBEsol+U DFPT permittivity and Born charges with their ground state (42 atoms, 36 k-points, further k-points of its own for the field's response, spin-polarised): 3.9 min on 16 vCPUs (AMD EPYC).", "phonopy, phonon spectrum and thermal properties from given force constants (42 atoms): 20 s on 4 vCPUs (AMD EPYC).", "phonopy, phonon density of states from given force constants (42 atoms): 8 s on 4 vCPUs (AMD EPYC).", "phonopy, phonon dispersion from given force constants (42 atoms): 3 s on 4 vCPUs (AMD EPYC).", "Together these used 159 vCPU-hours."]}}